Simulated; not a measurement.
{"formula": "Y4Ni3Rh", "space_group": "Pmm2", "property": "plasma frequency and Fermi velocity", "method": {"name": "r²SCAN", "program": "The DFT code and BoltzTraP2 26.3.1", "known_error": "In our tests on 28 metals, its plasma frequencies missed the measured ones by 13% in the median and were mostly too high, most of all in the magnets Fe and FeSn, at 1.7 and 2.6 times the measured."}, "notes": ["BoltzTraP2 interpolated the bands from 3978 irreducible k-points. The sums over the Fermi surface are at 300 K, without spin–orbit coupling. The plasma frequency is Drude's, unscreened. All electrons are taken to have one mean free path λ, which isn't calculated. Correlations that make electrons heavier are left out."], "values": {"plasma_frequency_eV": 3.64, "rms_fermi_velocity_1e5_m_per_s": 3.8, "resistivity_times_mean_free_path_1e-16_ohm_m2": 15.3, "lowest_plasma_frequency_eV": 2.38, "highest_plasma_frequency_eV": 4.19, "resistivity_times_mean_free_path_along_best_axis_1e-16_ohm_m2": 11.8, "resistivity_times_mean_free_path_along_worst_axis_1e-16_ohm_m2": 33.6}, "structure": {"cell": {"a": 3.84, "b": 4.063, "c": 10.466}, "sites": [["Y", "1a", 0, 0, 0], ["Y", "1b", 0, 0.5, 0.2815], ["Y", "1c", 0.5, 0, 0.5007], ["Y", "1d", 0.5, 0.5, 0.7809], ["Ni", "1a", 0, 0, 0.7058], ["Ni", "1b", 0, 0.5, 0.5753], ["Ni", "1c", 0.5, 0, 0.2196], ["Rh", "1d", 0.5, 0.5, 0.063]], "relaxed_in": "r²SCAN", "starting_structure": "a calculated one from the Alexandria database"}, "ground_state": {"method": "r²SCAN", "program": "dft", "energy_above_hull_meV_per_atom": 9, "magnetic_order": "none"}, "notes_on_the_results": {"notes": ["The plasma frequency is 4.19 eV along a, 4.07 along b and 2.38 along c, with a root mean square of 3.64. On their own k-mesh, these sums have 0.72 states per eV and atom at the Fermi level.", "The resistivity times λ is 11.8 × 10⁻¹⁶ Ω m² along a, 12.3 along b and 33.6 along c, with a harmonic mean of 15.3."]}, "run_times": {"this_property": ["r²SCAN single point with band energies (8 atoms, 288 k-points, bands at 90 k-points): 32 s on 4 vCPUs (AMD EPYC).", "r²SCAN single point with band energies, 11 runs (8 atoms, 288 k-points): from 13 s (bands at 231 k-points) to 39 s (bands at 1,326 k-points) on 16 vCPUs (AMD EPYC), summing to 4.6 min.", "BoltzTraP2, band interpolation and Boltzmann transport, 4 runs (8 atoms, 6 bands): from 4 s (90 irreducible k-points) to 13 s (1,440 irreducible k-points) on 4 vCPUs (AMD EPYC), summing to 27 s.", "BoltzTraP2, band interpolation and Boltzmann transport (8 atoms, 6 bands, 3,978 irreducible k-points): 56 s on 32 vCPUs (AMD EPYC).", "Together these used 1.8 vCPU-hours."]}}